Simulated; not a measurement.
{"formula": "Mg5AlSn4", "space_group": "P4/mmm", "property": "optical response and colour of a metal", "method": {"name": "r²SCAN", "program": "dft", "known_error": "In our tests on 21 metals, its reflectance near 633 nm missed the measured one by 4 percentage points in the median, but by 19 to 28 in copper, TiN and AuAl₂, and in an earlier test by 38 in VN."}, "notes": ["The spectrum is that of independent particles, without local fields or spin–orbit coupling. The free electrons' damping isn't calculated, but taken as 0.1 eV. The transitions between bands are smeared by 0.1 eV, and their lifetimes, which would smooth peaks and dips, are left out.", "A reflectance is a flat surface's at normal incidence, and the colour is that of its mirror reflection in daylight. They and ε are means over polarisations. The film is free-standing and has that mean ε, and the sunlight is AM1.5G. The sphere is far smaller than the wavelength, and a value for a range is a mean over photon energy. The dip is the lowest clear local minimum from 390 to 750 nm, and its place is only rough.", "The lowest plasmon is taken as the first energy at which ε₁ rises through zero with an ε₂ under 2, or under 5 if that zero is sharp. The strongest peak of energy loss can lie far higher. Over 8 eV ε₁ often grazes zero, so the plasmon can be many eV wide, and another zero could have counted. Its energy hasn't been tested against measurement.", "The remaining notes are on the crystal's structure and ground state.", "r²SCAN puts grey tin, the reference for Sn, about 0.1 eV per atom too far below white tin, the metal (against the real difference in Mehl et al., arXiv:2010.07168). So a metal's formation energy can be about 0.1 eV too high for each Sn atom, as our fit to measured intermetallics also finds, with a wide scatter. That changes its energy above the hull only where elemental Sn is a competing phase."], "caution": "The crystal's structure or ground state is in some doubt; see the notes after the results.", "values": {"unscreened_plasma_energy_of_free_electrons_eV": 8.85, "least_unscreened_plasma_energy_over_polarisations_eV": 6.25, "polarisation_of_plasmon_and_onset": "across c", "lowest_plasmon_eV": 12.94, "interband_onset_eV": null, "reflectance_percent": {"450 nm": 81, "550 nm": 77, "633 nm": 75, "650 nm": 75}, "permittivity_at_633_nm": {"ε1": -14, "ε2": 34}, "dip_in_reflectance": {"wavelength_nm": 390, "reflectance_percent": 72}, "interband_ε2": {"0.5 eV": 69, "0.75 eV": 44, "1 eV": 21, "1.25 eV": 11, "1.5 eV": 8.0, "2 eV": 32, "3 eV": 8.7, "5 eV": 2.2}, "plasmonic_quality_−ε1/ε2_at_633_nm": 0.4, "colour_CIELAB": {"L*": 90, "a*": -1, "b*": -2, "C*": 3}, "sunlight_absorbed_by_an_opaque_piece_percent": 18, "daylight_through_a_10_nm_film_percent": 13, "width_of_hyperbolic_range_eV": 0.21, "absorption_of_a_small_sphere_in_water_um2_per_um3": {"400 to 700 nm": 8.0, "700 to 1350 nm": 2.7}, "mean_interband_ε2_from_800_to_2500_nm": 27}, "structure": {"cell": {"a": 3.247, "c": 21.371}, "sites": [["Mg", "1a", 0, 0, 0], ["Mg", "2g", 0, 0, 0.2044], ["Mg", "2g", 0, 0, 0.4098], ["Al", "1d", 0.5, 0.5, 0.5], ["Sn", "2h", 0.5, 0.5, 0.1019], ["Sn", "2h", 0.5, 0.5, 0.3057]], "relaxed_in": "r²SCAN", "starting_structure": "a calculated one from the Alexandria database"}, "ground_state": {"method": "r²SCAN", "program": "dft", "energy_above_hull_meV_per_atom": 148, "magnetic_order": "none"}, "notes_on_the_results": {"notes": ["The free electrons' plasma energy is 8.85 eV (9.9 across c and 6.2 along c). The plasmon is given for light polarised across c, where the crystal conducts best. With the transitions between bands, the lowest plasmon lies at 12.94 eV, where that polarisation's ε₁ rises through zero and ε₂, with the free electrons' part, is 0.10.", "Up to 8 eV, the mean ε₂ of the transitions between bands has a local peak of 32 at 2.0 eV. For light polarised across c, the ε₂ of the transitions between bands is already over 1 at 0.3 eV, the lowest energy that is looked at, so no onset is given. A clear window, in which it stays under 1 just above the plasmon, is looked for only where the plasmon lies under 5 eV.", "At 633 nm, depending on the polarisation, it reflects 77% across c and 71% along c, a contrast of 6 points.", "Between 0.5 and 5 eV, a small sphere of it in water absorbs with its most prominent peak at 1.50 eV, where its cross-section for each volume is 10 μm² per μm³ and ε is −3.5 + 5.8i for the polarisation that absorbs most. By 5 eV that cross-section has risen further, to 65. The sphere's plasmon needs ε₁ near −3.5 and a small ε₂.", "From 1.61 eV to 1.82 eV the crystal is hyperbolic: ε₁ is negative for one polarisation and positive for another, and in both larger in size than ε₂. The loss matters least at 1.72 eV, where ε is −31 + 12i across c and 22 + 12i along c. Its lower end is set by the positive ε₁, and just beyond it ε is 5.9 + 6.2i along c. Its upper end is set by the positive ε₁, and just beyond it ε is 35 + 38i along c.", "The remaining notes are on the crystal's structure and ground state.", "The crystal's relaxation moved far from the starting structure."]}, "run_times": {"this_property": ["r²SCAN single point with independent-particle optics (10 atoms, 256 k-points, 64-point k-mesh for the optics, 122 bands, k·p interpolation between the k-points): 1.9 min on 4 vCPUs (Intel Xeon)."]}}